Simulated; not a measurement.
{"material": "amorphous SiO₂/largely crystalline HfO₂ with an oxide layer of 75% P and 25% Pr", "family": "dipole layers between amorphous silica and largely crystalline hafnia", "design": {"dopant": "P", "codopant": "Pr", "share": 25}, "added_cations_1e14_per_cm2": {"P": 5.44, "Pr": 1.81}, "method": "Learned potentials made this structure. NEP89 quenched the two films, and PET-MAD relaxed them, and then, with every mass set to 25 u, melted the middle of the stack at 5000 K, held it at 3200 K for 4.5 ps, cooled it to 1400 K in 9 ps and then to 100 K, and relaxed it. r²SCAN in our DFT code at 500 eV (PAW, Γ point, dipole correction) then relaxed it for up to 12 steps, towards 0.12 eV/Å. Atoms tagged 0 stayed where the potentials put them, and those tagged 2 moved as one body. The undoped stacks' and crystalline oxides' values were calculated beforehand in our DFT code, with the same PAW files. A threshold shift is the vacuum step of a blank, which is the same stack with a layer of HfO₂, less this stack's. The learned potential is poor for open 4f shells, so it melted La in place of Pr, and only the DFT relaxation tells the two apart. There Pr is trivalent, with its 4f electrons held in the core, so their levels are left out of the gap. In trials with P alone, no chain of bonds joined the silica to the hafnia in 3 of 16 cells. The shift of such a cell is that of two separate faces with the oxide between them, and not of a bonded gate stack.", "check_against_measurements": "This method missed its check: for six elements, differences between mean shifts were 0.32 V off, where 0.25 was allowed and predicting no change gives 0.44. That supports a large change's direction, and not its size. The other quantities are unchecked. No measured shift was compared for P. No measured shift was compared for Pr.", "limits": "There is no silicon channel, gate metal or fixed charge, and the layer was put at the interface by hand. The potentials have no explicit long-range electrostatics. PET-MAD's energies favour large dipoles more than r²SCAN's do, so it probably exaggerates differences between layers. The slab's free faces can set its gap. The melt's height is fixed by an assumed volume for each oxide, which the added thickness mostly repeats.", "note": "This is one small glass. Its step scatters from glass to glass by 0.6 to 1.2 V, depending on the layer, so only the mean of many is a prediction. A state's shares are as our DFT code divides it among the atoms, and another division would give other shares.", "caution": "Some of these results are doubtful; see the notes after them.", "zero_of_the_shifts": "The blank only adds HfO₂ to HfO₂, which should shift nothing, yet its vacuum step lies 0.26 ± 0.05 V from that of the stack with no layer, for an unknown cause. So the zero of these shifts is unsure by about that much, and those from the blank were mostly more negative than the measured ones.", "threshold_shift_of_all_cells_V": {"mean": -0.481, "standard_error": 0.098, "cells": 127, "mean_from_the_stack_with_no_layer": -0.208}, "r2SCAN": {"vacuum_step_hafnia_less_silica_eV": -1.532, "slab_gap_eV": 4.056, "highest_filled_state_shares": {"O": 0.96, "Si": 0.0, "Hf": 0.02, "P": 0.02, "Pr": 0.0}, "lowest_empty_state_shares": {"O": 0.39, "Si": 0.0, "Hf": 0.61, "P": 0.0, "Pr": 0.0}, "threshold_shift_V": -0.374, "largest_force_left_eV_per_angstrom": 0.112, "dopants": {"P": {"effective_coordination_number": 3.94, "oxygen_bond_angstrom": 1.54, "share_of_its_oxygens_on_Si": 0.13, "share_of_its_oxygens_on_Hf": 0.57}, "Pr": {"effective_coordination_number": 4.65, "oxygen_bond_angstrom": 2.391, "share_of_its_oxygens_on_Si": 0.1, "share_of_its_oxygens_on_Hf": 0.4}}, "Si_O_Si_bridges": 45, "oxygens_on_one_Si": 6, "O_O_bonds": 0}, "structure_from_the_learned_potentials": {"cell_angstrom": [10.5, 10.5, 30.0], "elements": "O O O O O Si O Si O O O O Si O Si O Si O Si O O O O Si O Si Si Si O Si O O O Si O Si Si O Si Si O O Si O O Si O Si O O O O O O O Si Si O O O O Si O O O O O O Si O O Si O Hf O O O O Hf Hf O O Hf O O Hf O O Hf O Hf O O O O O Hf O Hf O O O O O O O Hf O O O Hf Hf Hf O O Hf O Hf Hf O O O Hf Hf Hf O O O O O O Hf Hf Hf O O Hf O O O O O O Hf O O O P O O P O O Pr O O O P O O P O O Pr P P O O O O", "tags": "00010111010101100110000000010110111000000010110111001100010111111011110112222121121122112121222212112222122121122112121222111122211211121111121211111111111111111111111111", "positions_angstrom": [[1.98, 3.914, 7.827], [7.871, 2.614, 7.945], [5.545, 5.747, 6.449], [5.068, 8.164, 10.316], [4.013, 0.08, 5.868], [1.836, 1.613, 11.526], [3.5, 4.794, 10.352], [0.704, 4.508, 11.635], [9.98, 6.447, 5.067], [8.592, 2.382, 12.946], [4.756, 4.007, 8.216], [6.026, 0.785, 11.406], [0.583, 4.335, 8.556], [7.159, 9.506, 9.838], [3.715, 8.573, 11.103], [0.914, 9.46, 8.806], [7.845, 2.907, 6.33], [1.046, 2.949, 11.854], [2.014, 10.483, 9.326], [8.814, 4.104, 5.808], [8.344, 1.584, 5.494], [6.611, 7.559, 8.126], [1.002, 4.284, 5.413], [5.262, 9.753, 6.485], [1.362, 9.98, 6.292], [8.335, 0.04, 6.016], [10.143, 5.045, 5.907], [8.516, 0.855, 13.542], [5.351, 8.254, 5.861], [6.152, 5.703, 11.983], [7.471, 0.603, 14.713], [2.798, 0.661, 8.12], [9.765, 4.72, 12.341], [7.466, 0.22, 10.869], [3.42, 1.674, 11.379], [9.176, 7.733, 5.705], [5.084, 4.227, 6.647], [10.095, 8.07, 7.002], [2.203, 3.553, 6.239], [0.196, 9.522, 7.358], [6.27, 3.27, 6.079], [4.989, 9.603, 8.072], [4.987, 2.015, 11.703], [9.394, 0.018, 7.272], [8.476, 1.146, 9.995], [4.955, 4.348, 9.782], [2.123, 1.965, 5.934], [3.232, 5.751, 11.637], [8.289, 10.386, 12.243], [6.003, 5.507, 10.354], [6.756, 10.362, 6.356], [8.835, 9.25, 5.088], [2.839, 7.226, 11.151], [3.802, 9.146, 12.587], [10.26, 2.956, 8.729], [2.582, 0.539, 6.521], [6.294, 7.138, 6.578], [3.024, 9.699, 10.241], [7.734, 7.048, 5.898], [4.602, 5.698, 12.55], [8.405, 3.599, 10.478], [8.456, 3.767, 12.1], [7.115, 4.541, 12.558], [1.917, 5.243, 12.422], [1.213, 1.089, 10.158], [10.331, 5.324, 7.51], [5.45, 3.018, 10.517], [0.713, 4.952, 10.06], [8.775, 2.556, 9.283], [4.957, 2.621, 13.174], [3.7, 4.014, 5.83], [5.96, 8.72, 9.086], [5.586, 2.788, 16.465], [1.833, 7.388, 23.405], [5.331, 0.706, 24.933], [0.083, 1.019, 23.107], [5.33, 3.513, 24.871], [0.412, 5.285, 19.876], [8.834, 2.138, 23.4], [3.865, 9.199, 14.516], [8.843, 6.861, 17.436], [1.831, 0.706, 24.928], [3.726, 3.477, 20.797], [5.55, 4.735, 20.815], [5.335, 8.766, 24.879], [5.334, 7.39, 23.41], [3.214, 5.304, 20.037], [0.741, 0.048, 19.824], [3.584, 10.054, 24.505], [1.824, 7.925, 21.216], [0.085, 10.056, 24.503], [5.843, 8.682, 14.198], [3.583, 1.02, 23.113], [8.834, 5.953, 24.93], [5.328, 5.952, 24.933], [7.087, 8.798, 22.928], [6.861, 6.914, 17.016], [0.083, 6.272, 23.111], [6.274, 0.354, 16.321], [8.53, 4.593, 20.177], [1.832, 5.952, 24.926], [3.583, 6.273, 23.11], [1.829, 3.513, 24.866], [7.082, 6.274, 23.118], [5.632, 9.965, 20.535], [3.576, 3.542, 22.916], [0.08, 4.802, 24.495], [6.747, 8.952, 16.855], [0.083, 8.793, 22.925], [7.538, 4.366, 17.047], [10.434, 3.406, 20.626], [3.579, 4.802, 24.497], [5.332, 2.138, 23.404], [8.823, 2.334, 21.288], [3.612, 2.576, 18.972], [7.084, 10.056, 24.509], [5.298, 2.267, 21.329], [1.832, 2.138, 23.397], [7.118, 8.78, 20.805], [1.836, 8.764, 24.874], [8.832, 3.514, 24.869], [0.078, 3.544, 22.912], [1.864, 6.718, 19.462], [5.066, 6.297, 19.677], [10.384, 9.037, 20.824], [10.021, 0.447, 14.255], [7.081, 3.547, 22.918], [7.083, 1.023, 23.119], [8.835, 8.765, 24.882], [6.67, 6.503, 15.027], [0.088, 7.831, 19.207], [7.081, 4.803, 24.502], [7.025, 3.294, 20.749], [3.884, 9.122, 20.849], [6.436, 3.054, 18.868], [8.838, 0.707, 24.93], [9.069, 6.371, 19.428], [1.808, 2.767, 21.22], [5.309, 7.565, 21.342], [5.3, 6.036, 17.766], [2.099, 0.95, 17.895], [3.592, 8.796, 22.923], [8.937, 7.444, 21.239], [8.834, 7.392, 23.41], [1.691, 9.828, 14.803], [7.063, 7.218, 19.366], [8.352, 8.195, 14.307], [1.097, 0.6, 14.182], [4.54, 0.386, 15.218], [8.661, 9.942, 20.564], [2.279, 6.52, 15.956], [7.572, 1.699, 17.205], [4.618, 0.514, 17.861], [3.809, 3.058, 15.032], [2.757, 5.163, 15.478], [10.327, 0.096, 17.466], [0.947, 7.015, 15.372], [6.843, 3.073, 17.369], [0.134, 2.256, 18.905], [1.425, 0.506, 12.659], [0.602, 0.839, 18.517], [3.245, 0.326, 19.99], [3.66, 7.838, 19.347], [9.932, 8.584, 16.076], [3.504, 1.078, 18.686], [6.961, 7.652, 14.035], [1.637, 1.876, 14.754], [3.361, 7.607, 15.623], [6.845, 7.09, 12.552], [2.067, 6.506, 17.494]]}, "structure_after_r2SCAN": {"cell_angstrom": [10.5, 10.5, 30.0], "elements": "O O O O O Si O Si O O O O Si O Si O Si O Si O O O O Si O Si Si Si O Si O O O Si O Si Si O Si Si O O Si O O Si O Si O O O O O O O Si Si O O O O Si O O O O O O Si O O Si O Hf O O O O Hf Hf O O Hf O O Hf O O Hf O Hf O O O O O Hf O Hf O O O O O O O Hf O O O Hf Hf Hf O O Hf O Hf Hf O O O Hf Hf Hf O O O O O O Hf Hf Hf O O Hf O O O O O O Hf O O O P O O P O O Pr O O O P O O P O O Pr P P O O O O", "tags": "00010111010101100110000000010110111000000010110111001100010111111011110112222121121122112121222212112222122121122112121222111122211211121111121211111111111111111111111111", "positions_angstrom": [[1.98, 3.914, 7.827], [7.871, 2.614, 7.945], [5.545, 5.747, 6.449], [5.161, 8.198, 10.329], [4.013, 0.08, 5.868], [1.955, 1.588, 11.525], [3.561, 4.675, 10.424], [0.8, 4.49, 11.648], [9.98, 6.447, 5.067], [8.71, 2.313, 12.893], [4.756, 4.007, 8.216], [6.166, 0.727, 11.419], [0.583, 4.335, 8.556], [7.248, 9.507, 9.754], [3.77, 8.546, 11.066], [0.914, 9.46, 8.806], [7.845, 2.907, 6.33], [1.245, 2.956, 11.901], [2.029, 10.466, 9.326], [8.814, 4.104, 5.808], [8.344, 1.584, 5.494], [6.611, 7.559, 8.126], [1.002, 4.284, 5.413], [5.262, 9.753, 6.485], [1.362, 9.98, 6.292], [8.335, 0.04, 6.016], [10.143, 5.045, 5.907], [8.666, 0.773, 13.449], [5.351, 8.254, 5.861], [6.239, 5.656, 11.956], [7.576, 0.491, 14.559], [2.798, 0.661, 8.12], [9.851, 4.651, 12.347], [7.586, 0.174, 10.823], [3.542, 1.553, 11.398], [9.176, 7.733, 5.705], [5.084, 4.227, 6.647], [10.095, 8.07, 7.002], [2.203, 3.553, 6.239], [0.196, 9.522, 7.358], [6.27, 3.27, 6.079], [4.989, 9.603, 8.072], [5.104, 1.943, 11.677], [9.394, 0.018, 7.272], [8.561, 1.131, 9.957], [5.001, 4.274, 9.787], [2.123, 1.965, 5.934], [3.315, 5.723, 11.639], [8.479, 10.31, 12.143], [6.048, 5.435, 10.338], [6.756, 10.362, 6.356], [8.835, 9.25, 5.088], [2.947, 7.17, 11.059], [3.858, 9.107, 12.555], [10.26, 2.956, 8.729], [2.582, 0.539, 6.521], [6.294, 7.138, 6.578], [3.035, 9.645, 10.208], [7.734, 7.048, 5.898], [4.696, 5.729, 12.536], [8.428, 3.586, 10.476], [8.532, 3.723, 12.095], [7.183, 4.487, 12.558], [1.968, 5.302, 12.424], [1.287, 1.109, 10.162], [10.331, 5.324, 7.51], [5.523, 2.914, 10.447], [0.759, 4.92, 10.067], [8.787, 2.558, 9.272], [5.09, 2.586, 13.13], [3.7, 4.014, 5.83], [6.0, 8.741, 9.068], [5.827, 2.595, 16.391], [2.186, 7.266, 23.26], [5.684, 0.584, 24.787], [0.436, 0.897, 22.961], [5.683, 3.391, 24.725], [0.751, 5.13, 19.746], [9.187, 2.016, 23.255], [4.032, 9.087, 14.463], [9.16, 6.72, 17.285], [2.184, 0.584, 24.782], [4.08, 3.338, 20.656], [5.91, 4.584, 20.65], [5.688, 8.644, 24.733], [5.687, 7.268, 23.264], [3.564, 5.158, 19.915], [1.078, -0.138, 19.655], [3.937, 9.932, 24.359], [2.168, 7.777, 21.083], [0.438, 9.934, 24.357], [5.999, 8.589, 14.122], [3.936, 0.898, 22.967], [9.186, 5.831, 24.785], [5.681, 5.83, 24.787], [7.44, 8.676, 22.782], [7.169, 6.775, 16.891], [0.436, 6.15, 22.965], [6.5, 0.216, 16.223], [8.875, 4.432, 19.983], [2.184, 5.83, 24.78], [3.936, 6.151, 22.965], [2.182, 3.391, 24.72], [7.435, 6.152, 22.972], [5.967, 9.812, 20.394], [3.929, 3.42, 22.77], [0.433, 4.68, 24.349], [7.054, 8.815, 16.731], [0.436, 8.671, 22.779], [7.779, 4.212, 16.854], [10.79, 3.25, 20.462], [3.932, 4.68, 24.351], [5.685, 2.016, 23.258], [9.187, 2.2, 21.146], [3.944, 2.419, 18.83], [7.437, 9.934, 24.363], [5.648, 2.131, 21.186], [2.185, 2.015, 23.251], [7.461, 8.642, 20.649], [2.189, 8.642, 24.728], [9.184, 3.392, 24.724], [0.431, 3.422, 22.766], [2.203, 6.553, 19.325], [5.4, 6.155, 19.539], [10.73, 8.866, 20.673], [10.144, 0.373, 14.23], [7.434, 3.425, 22.772], [7.436, 0.901, 22.973], [9.188, 8.643, 24.737], [6.908, 6.423, 14.907], [0.436, 7.667, 19.056], [7.434, 4.681, 24.356], [7.385, 3.148, 20.591], [4.219, 8.967, 20.707], [6.8, 2.871, 18.727], [9.191, 0.585, 24.784], [9.413, 6.219, 19.265], [2.156, 2.628, 21.082], [5.653, 7.424, 21.2], [5.605, 5.9, 17.635], [2.462, 0.751, 17.76], [3.944, 8.674, 22.777], [9.282, 7.288, 21.09], [9.187, 7.27, 23.265], [1.79, 9.677, 14.722], [7.402, 7.07, 19.22], [8.534, 8.151, 14.174], [1.222, 0.486, 14.141], [4.688, 0.267, 15.199], [9.013, 9.782, 20.416], [2.533, 6.331, 15.837], [7.873, 1.55, 17.01], [4.964, 0.315, 17.82], [3.976, 2.827, 15.037], [3.007, 4.986, 15.331], [10.675, -0.07, 17.296], [1.187, 6.828, 15.303], [7.128, 2.908, 17.208], [0.506, 2.082, 18.743], [1.503, 0.451, 12.616], [0.949, 0.66, 18.353], [3.56, 0.203, 19.918], [3.987, 7.698, 19.203], [10.187, 8.457, 15.887], [3.836, 0.913, 18.596], [7.147, 7.592, 13.93], [1.814, 1.722, 14.747], [3.587, 7.445, 15.511], [6.998, 7.04, 12.451], [2.386, 6.277, 17.38]]}, "notes_on_the_results": {"known_limit": "Where our DFT code holds a lanthanide's 4f shell in the core, it uses pslibrary's PAW files with an added f projector. That projector was set by agreement with VASP, so a repeat in VASP isn't wholly independent. "}, "run_times": ["melt and quench of 2 cells with the learned potential PET-MAD, 64 runs (170 atoms): 2,153 to 7,219 s each on 4 vCPUs (AMD EPYC, Intel Xeon).", "r²SCAN relaxation in our DFT code, 128 runs (170 atoms): 154 to 1,458 s each on 16 vCPUs (AMD EPYC, Intel Xeon).", "HSE06 single point in our DFT code, 4 runs (170 atoms): 589 to 889 s each on 16 vCPUs (AMD EPYC, Intel Xeon)."]}